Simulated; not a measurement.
{"formula": "La2PdSb2", "space_group": "P6_3mc", "property": "surface energy and work function", "of": {"face": "(0 0 0 1)", "terminations": ["half a plane of Sb, with La at 1.88 Å and Pd at 3.84 Å beneath it as cut", "half a plane of Sb, with La at 1.90 Å and Sb at 3.91 Å beneath it as cut"]}, "method": {"name": "r²SCAN+rVV10 on a slab", "program": "dft"}, "notes": ["The cut leaves half of one plane on each side, and a face that ends in a whole plane can have very different values.", "The cut breaks 16.2 La–Sb (3.26 to 3.27 Å) bonds per nm², for the two new faces together.", "The slab's two sides differ, so its energy and stress are their means, and any pair of numbers is in the order of the terminations.", "The slab is bare and stoichiometric. A learned potential (PET-OMat) chose its cut and starting positions, from which r²SCAN+rVV10 relaxed it, with its middle held.", "The values leave out spin–orbit coupling."], "caution": "Some of these results are doubtful; see the notes after them.", "structure": {"cell": {"a": 4.62, "c": 15.713}, "sites": [["La", "2b", "1/3", "2/3", 0], ["La", "2b", "1/3", "2/3", 0.2598], ["Pd", "2a", 0, 0, 0.1252], ["Sb", "2a", 0, 0, 0.3805], ["Sb", "2b", "1/3", "2/3", 0.632]], "relaxed_in": "r²SCAN+rVV10", "starting_structure": "a calculated one, made by putting other elements into a structure from the Materials Project or the Crystallography Open Database and relaxing it with the learned potential PET-OMat", "slab": {"atoms": 20, "thickness_A": 15.7, "surface_cell": {"a": 4.62, "b": 8.0, "gamma": 90.0}}}, "values": {"mean_surface_energy_J_per_m2": null, "work_function_eV": null}, "ground_state": {"method": "r²SCAN+rVV10", "program": "dft", "energy_above_hull_meV_per_atom": 1, "magnetic_order": "none"}, "notes_on_the_results": {"notes": ["More than 3.5 Å below the face, neighbouring atoms move 0.8 Å against each other as the slab relaxes, so it may no longer be a piece of this crystal. So its figures are unreliable, and none is given as a value.", "The remaining notes are on the crystal's structure and ground state.", "The ground state's bands, in r²SCAN+rVV10, touch or overlap only slightly, and that functional can close a real gap."], "on_the_method": {"known_error": "None applies, since it gives no value."}}, "run_times": {"this_property": ["The learned potential PET-OMat, first guess at the structure, which DFT may not use (10 atoms): 7 s on 4 vCPUs (Intel Xeon).", "The learned potential PET-OMat, screening and relaxations of candidate slabs, 3 runs (at most 112 atoms): from 25 s (1 face) to 5.9 min (14 faces) on 16 vCPUs (AMD EPYC), summing to 7.2 min.", "r²SCAN+rVV10 relaxation in a fixed cell, 5 runs (cell with vacuum): from 1.9 min (30 atoms, 24 k-points, 6 steps) to 8.8 min (70 atoms, 10 k-points, 5 steps) on 16 vCPUs (Intel Xeon), summing to 17 min.", "r²SCAN+rVV10 single point, 8 runs: from 69 s (20 atoms, 84 k-points, cell with vacuum) to 3.6 min (70 atoms, 21 k-points, cell with vacuum) on 16 vCPUs (Intel Xeon), summing to 18 min.", "r²SCAN+rVV10 single point with band energies, 2 runs (cell with vacuum): 4.0 min (30 atoms, 48 k-points, bands at 18 k-points) and 7.5 min (70 atoms, 21 k-points, bands at 10 k-points) on 16 vCPUs (Intel Xeon).", "Together these used 14 vCPU-hours.", "These runs were for 5 cuts of its faces together."]}}